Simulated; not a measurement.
{"property": "segregation of a dopant, solute or vacancy to a planar fault", "host": "Al", "host_structure": "fcc", "fault": "coherent twin boundary on (1 1 1)", "guest": "Mn on a site of Al", "series": ["Guests on sites of Al at the coherent twin boundary on (1 1 1) in fcc Al"], "definition": "A segregation energy is that of the cell with the guest at a site, less that with it at the reference, 9.2 Å from the fault's middle. A negative one means that the fault binds the guest.", "method": "r²SCAN, with plane waves and PAW, in a fixed periodic cell of 192 sites, in which the faults lie 19 Å apart and the guest 9.8 Å from its images. The learned potential PET-MAD, which knows no charge, relaxed 15 starts, with the guest or its neighbours pushed off each site. r²SCAN relaxed every atom, from each ideal site, keeping each start's symmetry. The plane waves faded out smoothly about a cutoff of 480 eV, with Gaussian smearing of 0.2 eV, and energies are taken to zero width. It was relaxed on 4×4×1 k-points, and its energy is on 10×10×2. The DFT code's search for lower electronic states ran on each final structure, on the coarser mesh, and included magnetic ones. PBEsol and RPBE repeated the main sites as single points on r²SCAN's structures, at 360 and 360 eV. The structures were scaled by 1.005 for PBEsol and 1.018 for RPBE, which brings the pure host to that functional's own volume. There is no spin–orbit coupling, and no vibration or temperature. Neighbours are listed out to 3.45 Å, or to 1.22 times the nearest one's distance if that is more.", "known_errors": "No segregation energy has been checked directly. The changes that they imply in an intrinsic fault's energy missed their check against four measured alloys of Cu and Ag, with 5 to 10% of solute: all fell, as measured, but the median error was 75% (8 mJ/m²), and the three of Cu fell too far. Wider or longer cells, or denser k-meshes, moved the energies of ten substitutional solutes in nonmagnetic elemental metals by 0.005 eV (5%) on average, and at most by 0.02. Larger cells weren't tried in compounds. A search with three times the starts and no symmetry changed one of 13 cases drawn at random, none of them an interstitial, by over 0.01 eV. That was Ni in TiN, by 0.06, which can leave its site in several directions. A metal's expansion is an estimate, corrected by the finer mesh's stress and a guessed stiffness, and can differ by 0.05 Å from its relaxed structure's.", "doubts": ["Some of these results are doubtful; see the notes after them."], "segregation_energy_on_the_site_nearest_the_fault's_middle_eV": {"r2SCAN": 0.022, "PBEsol": 0.026, "RPBE": 0.022}, "agreement": "The methods agree on the sign. They span 0.004, or 17% of their mean size.", "lowest_site_near_the_fault": {"height_ang": -4.63, "segregation_energy_eV": {"r2SCAN": 0.019, "PBEsol": 0.02, "RPBE": 0.02}}, "sites": [{"height_ang": 0.0, "segregation_energy_eV": {"r2SCAN": 0.022, "PBEsol": 0.026, "RPBE": 0.022}, "r2SCAN": {"without_the_guest": {"stacking": "hexagonal", "neighbours_ang": "6 Al at 2.825, 6 Al at 2.843"}, "neighbours_ang": "6 Al at 2.785, 6 Al at 2.790", "move_off_the_site_ang": 0.0, "moment_muB": 3.25, "segregation_on_the_coarser_mesh_eV": -0.005}}, {"height_ang": -2.33, "segregation_energy_eV": {"r2SCAN": 0.073, "PBEsol": 0.151, "RPBE": 0.12}, "r2SCAN": {"without_the_guest": {"stacking": "cubic", "neighbours_ang": "9 Al at 2.824, 3 Al at 2.843"}, "neighbours_ang": "9 Al at 2.788, 3 Al at 2.802", "move_off_the_site_ang": 0.03, "moment_muB": 3.34, "segregation_on_the_coarser_mesh_eV": 0.024}}, {"height_ang": -4.63, "segregation_energy_eV": {"r2SCAN": 0.019, "PBEsol": 0.02, "RPBE": 0.02}, "r2SCAN": {"without_the_guest": {"stacking": "cubic", "neighbours_ang": "9 Al at 2.824, 3 Al at 2.829"}, "neighbours_ang": "3 Al at 2.773, 9 Al at 2.783", "move_off_the_site_ang": 0.01, "moment_muB": 3.24, "segregation_on_the_coarser_mesh_eV": -0.022}}, {"height_ang": -6.94, "segregation_energy_eV": {"r2SCAN": 0.032}, "r2SCAN": {"without_the_guest": {"stacking": "cubic", "neighbours_ang": "12 Al at 2.826"}, "neighbours_ang": "12 Al at 2.784", "move_off_the_site_ang": 0.0, "moment_muB": 3.26, "segregation_on_the_coarser_mesh_eV": 0.01}}, {"height_ang": -9.25, "role": "the reference", "stands_at_eV": 0.0, "r2SCAN": {"without_the_guest": {"stacking": "cubic", "neighbours_ang": "12 Al at 2.826"}, "neighbours_ang": "6 Al at 2.779, 6 Al at 2.784", "move_off_the_site_ang": 0.0, "moment_muB": 3.24}}], "change_in_the_fault's_energy_for_each_percent_of_those_sites_mJ_per_m2": {"about": "It's an estimate for dilute guests spread at random, with no segregation. One part sums the energies on the 5 atomic planes of Al nearest the fault, and is uncertain by about 3.7, from the reference alone. The other is from the clean fault's energies in the DFT code under biaxial strains of ±2%, as each per cent changes the lattice by −0.082%, taken as alike along all axes.", "r2SCAN": 4.7, "its_parts": {"from_the_sites": 4.8, "from_the_lattice": -0.1}}, "relaxation_volume_at_the_reference_from_the_cell's_pressure_r2SCAN_ang3": -3.9, "clean_fault_r2SCAN": {"energy_mJ_per_m2": 64.0, "expansion_along_the_normal_ang": 0.02, "volume_for_each_site_ang3": 15.99}, "perfect_crystal_r2SCAN": {"space_group": "Fm-3m (225)", "unstrained_cell_to_which_the_indices_refer": {"a_ang": 3.995, "b_ang": 3.995, "c_ang": 3.995, "alpha": 90.0, "beta": 90.0, "gamma": 90.0}, "bulk_modulus_at_fixed_shape_and_sites_GPa": 92}, "structures_r2SCAN": {"about": "The atoms are those nearest the guest, in Å from it, with z along the fault's normal.", "cell_ang": [[8.475, -4.893, 0.0], [0.0, 9.786, 0.0], [0.0, 0.0, 37.007]], "at_a_height_of_0.0_ang": ["Mn 0.000 0.000 0.000", "Al 1.383 2.418 0.000", "Al 2.785 -0.011 0.000", "Al -1.402 -2.407 0.000", "Al 1.402 -2.407 0.000", "Al -2.785 -0.011 0.000", "Al -1.383 2.418 0.000", "Al -1.391 0.803 -2.282", "Al -1.391 0.803 2.282", "Al 0.000 -1.606 -2.282", "Al 0.000 -1.606 2.282", "Al 1.391 0.803 -2.282", "Al 1.391 0.803 2.282", "Al -2.847 -1.643 -2.327", "Al -2.847 -1.643 2.327", "Al 2.847 -1.643 -2.327", "Al 2.847 -1.643 2.327", "Al 0.000 3.287 -2.327", "Al 0.000 3.287 2.327", "Al 4.219 0.803 -2.313", "Al 4.219 0.803 2.313", "Al -2.805 3.252 -2.313", "Al -2.805 3.252 2.313", "Al -1.414 -4.056 -2.313", "Al -1.414 -4.056 2.313", "Al 1.414 -4.056 -2.313", "Al 1.414 -4.056 2.313", "Al 2.805 3.252 -2.313", "Al 2.805 3.252 2.313", "Al -4.219 0.803 -2.313"], "at_the_reference": ["Mn 0.000 0.000 0.000", "Al 1.391 0.803 -2.268", "Al -1.391 -0.803 2.268", "Al 1.391 -0.803 2.268", "Al 0.000 -1.606 -2.268", "Al 0.000 1.606 2.268", "Al -1.391 0.803 -2.268", "Al 1.392 2.411 0.000", "Al 2.784 0.000 0.000", "Al -1.392 -2.411 0.000", "Al 1.392 -2.411 0.000", "Al -2.784 0.000 0.000", "Al -1.392 2.411 0.000", "Al 2.845 1.643 2.309", "Al -2.845 -1.643 -2.309", "Al 0.000 -3.286 2.309", "Al 2.845 -1.643 -2.309", "Al -2.845 1.643 2.309", "Al 0.000 3.286 -2.309", "Al -4.219 -0.804 2.300", "Al 2.806 3.252 -2.300", "Al -2.806 -3.252 2.300", "Al 4.219 0.804 -2.300", "Al -1.413 -4.056 -2.300", "Al 2.806 -3.252 2.300", "Al 1.413 -4.056 -2.300", "Al 4.219 -0.804 2.300", "Al -4.219 0.804 -2.300", "Al -1.413 4.056 2.300", "Al -2.806 3.252 -2.300"]}, "notes_on_the_results": {"doubts": ["The two farthest sites differ by 0.032 eV, or 44% of the largest energy near the fault, so the reference is that uncertain.", "In PBEsol the largest moments at the main sites are 2.4, 2.42, 2.61 and 2.39 μB, unlike r²SCAN's, so its energies are of another magnetic state."]}, "run_times": ["r²SCAN relaxation of the perfect crystal, in the DFT code (1 atoms): 9 s on 8 vCPUs (AMD EPYC).", "r²SCAN relaxation of a fault, with single points of it and of the perfect crystal, in the DFT code (16 atoms): 51 s on 16 vCPUs (AMD EPYC).", "a search of a guest's sites and forms on the learned potential PET-MAD (192 atoms): 51 s on 16 vCPUs (Intel Xeon).", "r²SCAN runs of the wide cell without a guest, in the DFT code, 2 runs (192 atoms): 63 to 69 s each on 16 vCPUs (AMD EPYC).", "r²SCAN relaxation and single point of a guest at one site, in the DFT code, 3 runs (192 atoms): 494 to 559 s each on 32 vCPUs (AMD EPYC, Intel Xeon).", "r²SCAN relaxation and single point of a guest at one site, in the DFT code, 2 runs (192 atoms): 521 to 550 s each on 16 vCPUs (AMD EPYC).", "PBEsol search for the perfect crystal's volume, in the DFT code (1 atoms): 4 s on 8 vCPUs (AMD EPYC).", "PBEsol single points on r²SCAN's structures, in the DFT code, 4 runs (192 atoms): 242 to 410 s each on 16 vCPUs (AMD EPYC).", "RPBE search for the perfect crystal's volume, in the DFT code (1 atoms): 5 s on 8 vCPUs (AMD EPYC).", "RPBE single points on r²SCAN's structures, in the DFT code, 4 runs (192 atoms): 255 to 462 s each on 16 vCPUs (AMD EPYC)."]}